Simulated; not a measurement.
{"formula": "LiFeBr3", "space_group": "Ama2", "property": "band gap", "method": {"name": "HSE06, without phonons or spin–orbit coupling", "program": "dft", "known_error": "In our tests on 44 magnetic insulators of 3d metals, HSE06 missed the measured gap, mostly an edge of absorption, by 0.7 eV on average, and was usually too wide."}, "notes": ["HSE06's band edges were sought on its k-mesh, at points where the ground state's bands lie at or near their edges, and where its own levels pointed to a narrower gap. So a place that symmetry doesn't fix is usually taken from those bands, and is only rough.", "Excitations within a partly filled d shell can absorb light far below this gap.", "Coordinates of k are in the reciprocal axes of the conventional cell.", "The remaining notes are on the crystal's structure and ground state.", "r²SCAN+U+rVV10 can choose the wrong magnetic order, or give one to a crystal that really has none."], "caution": "The crystal's structure or ground state is in some doubt; see the notes after the results.", "structure": {"cell": {"a": 3.924, "b": 18.859, "c": 6.533}, "sites": [["Li", "4b", 0.25, 0.1464, 0], ["Fe", "4b", 0.25, 0.3421, -0.0228], ["Br", "4b", 0.25, 0.0918, 0.6462], ["Br", "4b", 0.25, 0.2485, 0.3053], ["Br", "4b", 0.25, 0.4142, 0.6604]], "relaxed_in": "r²SCAN+U+rVV10 (U = 2.5 eV on Fe)", "starting_structure": "a calculated one from the Alexandria database"}, "values": {"band_gap_eV": 3.81, "gap_type": "indirect", "valence_top_at": "near k = (0.19, 0.51, 0.48)", "conduction_bottom_at": "zone-boundary point k = (0.5, 0.5, 0.5)", "least_direct_gap_eV": 3.91, "least_direct_gap_at": "near k = (0.4, 0, 0.4)", "sizes_of_the_largest_moments_within_atomic_spheres_μB": {"Fe": 3.58}}, "ground_state": {"method": "r²SCAN+U+rVV10", "program": "dft", "energy_above_hull_meV_per_atom": 49, "band_gap_eV": 3.1, "magnetic_order": "antiferromagnetic"}, "notes_on_the_results": {"notes": ["The remaining notes are on the crystal's structure and ground state.", "The crystal's relaxation moved far from the starting structure."]}, "run_times": {"this_property": ["HSE06 single point with band energies (10 atoms, 25 k-points, bands at 8 k-points, spin-polarised): 26 s on 16 vCPUs (AMD EPYC)."]}}